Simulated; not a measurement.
{"formula": "GaAs", "space_group": "F-43m", "property": "a dopant's or impurity's charge states, levels and formation energy", "of": {"defect": "interstitial Al"}, "series": ["Guests between the atoms in GaAs (F-43m)", "Al between the atoms in different crystals"], "results": {"r²SCAN": {"method": {"name": "r²SCAN supercell at one k-point, searched from several starting structures in PBEsol, corrected for its size, and set against HSE06's band edges, with the energies of the states that are stable or nearly so from a larger supercell of 128 atoms at four k-points", "program": "VASP 6.6.1 for the supercells and the alignment of the band edges, and our DFT code for the host's permittivities, gap in HSE06 and competing phases, with our own scripts for the search, the relaxations and the size correction", "known_error": "As it's run here, against 10 measured levels of interstitials (all in Si or Ge), this method was 0.08 eV off on average, or 7% of the gap (18% at worst), where guessing mid-gap is 27% off. Any that it didn't find in the gap (2) count as at its edge. That passed our mark. The tests of the method as it's run here weren't blind: the calculation, and our rules for which values count, were refined after results on those cases had been seen, though nothing was fitted to them. Formation energies were checked only for 8 interstitial 3d metals in Si, and were 0.43 eV (16%) from measured ones on average, and mostly too low.", "formation_energies": "They are VASP's, all shifted by under 0.01 eV, which is our DFT code's difference from it on single points at a charge of +1, each with its own elements. That is because VASP's PAW files here are lighter."}, "values": {"host_band_gap_in_HSE06_eV": 1.36, "stable_charges": [3, 1, 0], "transition_levels": [{"charges": "+3/+1", "above_valence_band_eV": 0.12, "below_conduction_band_eV": 1.24}, {"charges": "+1/0", "rests_on": "a hydrogen-like model with r²SCAN's band mass", "above_valence_band_eV": 1.35, "below_conduction_band_eV": 0.01, "kind": "shallow donor"}], "formation_energy_with_fermi_level_at_valence_band_top_eV": {"+3": 1.72, "+2": 2.12, "+1": 1.95, "0": 3.3}, "formation_energy_with_fermi_level_in_mid_gap_eV": 2.63, "growth_for_these_energies": {"favours_the_defect": "most", "chemical_potentials_from_elements_at_0_K_eV": {"Al": -0.34}, "in_equilibrium_with": ["elemental Ga", "solid AlAs from the Materials Project"]}, "capture_of_a_carrier": {"check_of_the_relaxation_energy": {"method": "r²SCAN in VASP, on its own structures, corrected for each cell's size", "in_the_first_supercell_at_one_k_point_eV": 0.06, "in_128_atoms_with_four_k_points_eV": 0.08}, "charge_before": 3, "captures": "electron", "zero_phonon_line_eV": 0.95, "relaxation_energy_eV": 0.06, "mean_phonon_energy_meV": null, "huang_rhys_factor": null, "classical_barrier_to_nonradiative_capture_eV": null, "emission_peak_if_radiative_eV": 0.89, "emission_width_at_300_K_eV": 0.13}}, "bader_charges": {"method": "Bader's partition of r²SCAN's density in our DFT code, on VASP's structures and spins, in units of e. They are usually much smaller than formal charges.", "by_the_cell's_charge": {"+3": {"guest": 2.14, "nearest_neighbours": [{"element": "Ga", "count": 6, "mean_charge": 0.76, "in_the_perfect_crystal": 0.77}, {"element": "As", "count": 4, "mean_charge": -1.12, "in_the_perfect_crystal": -0.77}]}, "+1": {"guest": 2.09, "nearest_neighbours": [{"element": "Ga", "count": 1, "mean_charge": 0.23, "in_the_perfect_crystal": 0.77}, {"element": "As", "count": 4, "mean_charge": -1.06, "in_the_perfect_crystal": -0.77}]}}}, "second_code": {"method": "Our DFT code repeated the stable states in r²SCAN as single points on VASP's structures and spins, with its own PAW files and its own energies of the elements. It then searched each for a lower electronic state, with the spin free and the atoms held. The structures, the band edges, any change in a larger supercell and any hydrogen-like estimate are taken from the first calculation, so those aren't checked.", "levels_above_valence_band": {"(+3/+1)": {"VASP_eV": 0.12, "dft_eV": 0.14, "difference_as_percent_of_the_gap": 1.7}}, "formation_energy_from_the_elements_in_mid_gap": {"VASP_eV": 2.29, "dft_eV": 2.29, "difference_as_percent": 0.0}, "search_by_charge": {"+3": "It found no state more than 0.05 eV lower.", "+1": "It found no state more than 0.05 eV lower."}}}, "HSE06": {"method": {"name": "HSE06 supercell at one k-point, with the atoms relaxed from where r²SCAN left them after a search in PBEsol, and corrected for its size, with r²SCAN's changes of energy in a larger supercell of 128 atoms at four k-points", "program": "Our DFT code, after the semilocal runs in VASP 6.6.1, with our own scripts for the search, the relaxations and the size correction", "known_error": "As it's run here, against 9 measured levels of interstitials (all in Si or Ge), this method was 0.13 eV off on average, or 12% of the gap (28% at worst), where guessing mid-gap is 26% off. Any that it didn't find in the gap (2) count as at its edge. That missed our pass mark, since it lacked over a fifth of the levels. It gave no value for 1 more. The tests of the method as it's run here weren't blind: the calculation, and our rules for which values count, were refined after results on those cases had been seen, though nothing was fitted to them."}, "values": {"host_band_gap_eV": 1.36, "stable_charges": [3, 1, 0], "transition_levels": [{"charges": "+3/+1", "above_valence_band_eV": 0.21, "below_conduction_band_eV": 1.15}, {"charges": "+1/0", "rests_on": "a hydrogen-like model with r²SCAN's band mass", "above_valence_band_eV": 1.36, "below_conduction_band_eV": 0.0, "kind": "shallow donor"}]}}, "DD-RSH-CAM": {"method": {"name": "DD-RSH-CAM supercell at one k-point, with the atoms relaxed from where r²SCAN left them after a search in PBEsol, and corrected for its size, with r²SCAN's changes of energy in a larger supercell of 128 atoms at four k-points", "program": "Our DFT code, after the semilocal runs in VASP 6.6.1, with our own scripts for the search, the relaxations and the size correction", "known_error": "As it's run here, against 9 measured levels of interstitials (all in Si or Ge), this method was 0.23 eV off on average, or 20% of the gap (54% at worst), and mostly too high, where guessing mid-gap is 26% off. Any that it didn't find in the gap (2) count as at its edge. That missed our pass mark, since it lacked over a fifth of the levels. It gave no value for 1 more. The tests of the method as it's run here weren't blind: the calculation, and our rules for which values count, were refined after results on those cases had been seen, though nothing was fitted to them."}, "values": {"host_band_gap_eV": 1.57, "stable_charges": [3, 1, 0], "transition_levels": [{"charges": "+3/+1", "above_valence_band_eV": 0.25, "below_conduction_band_eV": 1.32}, {"charges": "+1/0", "rests_on": "a hydrogen-like model with r²SCAN's band mass", "above_valence_band_eV": 1.57, "below_conduction_band_eV": 0.0, "kind": "shallow donor"}]}}}, "agreement": "The functionals r²SCAN, HSE06 and DD-RSH-CAM agree that this defect can turn positive (a donor level), and that it is stable at a charge of +3, +1 and 0. A level counts here however deep it is, and needn't dope the crystal. Of the levels that can be compared, (+3/+1) differs most: r²SCAN, HSE06 and DD-RSH-CAM put it 9%, 15% and 16% of the way up their gaps, and differ by 7% of the gap. These results aren't independent: the hybrids start from r²SCAN's structures and spins, or from each other's, and try no other charge, and r²SCAN takes HSE06's band edges.", "formation_energy_from_the_elements_in_mid_gap": {"about": "The guest comes from its element at 0 K, and any atom that it replaces returns to its own, so no compound limits their chemical potentials. The Fermi level is in the middle of HSE06's gap, and each method has its own lowest charge there. The elements have r²SCAN's structures and magnetic orders in each method, but for weak moments and moves worth under 0.05 eV, and any change that r²SCAN found in a larger supercell is added in each. Unless it's noted otherwise, the r²SCAN and rev-vdW-DF2 values are VASP's, shifted by our DFT code's difference from it on single points in r²SCAN. The HSE06 value comes from the same code and supercells as its levels, with no dispersion forces. The rev-vdW-DF2 value comes from single points in VASP on r²SCAN's structures and spins, at each charge within 0.5 eV of the lowest in r²SCAN. HSE06's and rev-vdW-DF2's formation energies haven't been checked against measurements.", "r²SCAN": {"program": "VASP, shifted towards our DFT code", "charge": 1, "energy_eV": 2.29}, "HSE06": {"program": "our DFT code", "charge": 1, "energy_eV": 2.26, "by_charge_with_fermi_level_at_valence_band_top_eV": {"+3": 1.16, "+1": 1.58}}, "rev-vdW-DF2": {"program": "VASP, shifted towards our DFT code", "charge": 1, "energy_eV": 1.96}, "agreement": {"on_the_sign": "they agree", "spread_eV": 0.33, "spread_as_percent_of_the_mean_size": 15}}, "explaining_quantities": {"about": "These are for the first supercell, and the charges that came out stable, except those whose energy is only an estimate. Each functional relaxes from the last one's structure, and stops once it's predicted to gain under 8 meV more (16 in r²SCAN, after its first step), so distances may be a few hundredths of an Å off its own minimum, or still the last one's. One k-point can split bonds that should be equal, by as much as 6% for a soft centre in a narrow gap, and so a splitting of that size doesn't show a real distortion. A guest's move off its site may be false too. Orbitals are Kohn–Sham ones at the supercell's one k-point, which misses the band edges, and count from that functional's own valence-band top with no correction for the cell's charge, so they aren't transition levels. The nearest atoms needn't all be bonded.", "host_band_edges_on_r²SCAN's_structure_with_the_mean_potentials_aligned": {"r²SCAN": {"valence_band_top_eV": 0.0, "conduction_band_bottom_eV": 0.93}, "HSE06": {"valence_band_top_eV": -0.17, "conduction_band_bottom_eV": 1.19}}, "host_static_permittivity_in_r²SCAN_principal_values": [13.6, 13.6, 13.6], "r²SCAN": {"moments_and_shares": "within VASP's atomic spheres", "by_charge": {"+3": {"nearest_atoms_Å": {"As": [2.45, 2.46, 2.48, 2.49], "Ga": [2.95, 2.96, 2.97, 2.97, 2.98, 2.99]}, "largest_move_of_a_host_atom_Å": 0.15, "the_cell's_moment_μB": 0, "highest_filled_orbital": {"eV": -0.25, "percent_on_the_guest": 0}, "lowest_empty_orbital": {"eV": 0.66, "percent_on_the_guest": 19}}, "+1": {"nearest_atoms_Å": {"As": [2.41, 2.51, 2.51, 2.51], "Ga": [2.58]}, "largest_move_of_a_host_atom_Å": 2.55, "the_cell's_moment_μB": 0, "highest_filled_orbital": {"eV": -0.12, "percent_on_the_guest": 1}, "lowest_empty_orbital": {"eV": 1.62, "percent_on_the_guest": 1}}}}, "HSE06": {"moments_and_shares": "Hirshfeld's and Voronoi's, in our DFT code", "by_charge": {"+3": {"nearest_atoms_Å": {"As": [2.46, 2.46, 2.49, 2.5], "Ga": [2.95, 2.97, 2.97, 2.97, 2.98, 2.99]}, "largest_move_of_a_host_atom_Å": 0.16, "the_cell's_moment_μB": 0, "highest_filled_orbital": {"eV": -0.31, "percent_on_the_guest": 1}, "lowest_empty_orbital": {"eV": 1.06, "percent_on_the_guest": 19}}, "+1": {"nearest_atoms_Å": {"As": [2.41, 2.51, 2.51, 2.51], "Ga": [2.6]}, "largest_move_of_a_host_atom_Å": 2.55, "the_cell's_moment_μB": 0, "highest_filled_orbital": {"eV": -0.04, "percent_on_the_guest": 3}, "lowest_empty_orbital": {"eV": 2.04, "percent_on_the_guest": 3}}}}, "DD-RSH-CAM": {"moments_and_shares": "Hirshfeld's and Voronoi's, in our DFT code", "by_charge": {"+3": {"nearest_atoms_Å": {"As": [2.46, 2.46, 2.49, 2.49], "Ga": [2.96, 2.97, 2.97, 2.97, 2.98, 2.99]}, "largest_move_of_a_host_atom_Å": 0.16, "the_cell's_moment_μB": 0, "highest_filled_orbital": {"eV": -0.29, "percent_on_the_guest": 1}, "lowest_empty_orbital": {"eV": 1.08, "percent_on_the_guest": 19}}, "+1": {"nearest_atoms_Å": {"As": [2.4, 2.5, 2.5, 2.5], "Ga": [2.6]}, "largest_move_of_a_host_atom_Å": 2.55, "the_cell's_moment_μB": 0, "highest_filled_orbital": {"eV": 0.03, "percent_on_the_guest": 3}, "lowest_empty_orbital": {"eV": 2.11, "percent_on_the_guest": 3}}}}}, "structure": {"host": {"relaxed_in": "r²SCAN", "relaxed_by": "our DFT code", "cell": {"a": 5.668}, "sites": [["Ga", "4a", 0, 0, 0], ["As", "4c", 0.25, 0.25, 0.25]], "starting_structure": "a measured one from the Crystallography Open Database"}, "defect_in_r²SCAN": {"supercell_vectors_Å": [[-8.502, 0.0, 8.502], [0.0, 8.502, 8.502], [-8.502, 8.502, 0.0]], "the_16_nearest_atoms_from_the_guest_by_charge_Å": {"+3": [["As", -1.42, 1.4, 1.43], ["As", 1.43, 1.4, -1.42], ["As", -1.41, -1.45, -1.43], ["As", 1.43, -1.45, 1.42], ["Ga", 0.01, 2.95, 0.0], ["Ga", -2.96, -0.01, -0.01], ["Ga", 0.01, -0.01, 2.97], ["Ga", 0.0, -0.01, -2.97], ["Ga", 2.98, -0.02, 0.0], ["Ga", 0.01, -2.99, -0.01], ["As", -1.44, 4.25, -1.45], ["As", 1.45, 4.25, 1.44], ["As", -4.26, -1.45, 1.43], ["As", -4.27, 1.43, -1.45], ["As", -1.43, -1.45, 4.27], ["As", 1.46, 1.43, 4.27]], "+1": [["As", 1.38, 1.42, 1.38], ["As", -1.44, 1.46, -1.44], ["As", 1.44, -1.43, -1.47], ["As", -1.47, -1.43, 1.45], ["Ga", -1.5, -1.51, -1.47], ["Ga", 2.78, -0.01, 2.78], ["Ga", 2.77, 2.81, -0.06], ["Ga", -0.06, 2.81, 2.77], ["Ga", 2.82, -2.85, -0.03], ["Ga", -0.02, -2.85, 2.82], ["Ga", 2.83, 0.01, -2.88], ["Ga", -2.89, 0.01, 2.84], ["Ga", -0.02, 2.85, -2.88], ["Ga", -2.88, 2.85, -0.02], ["Ga", -2.94, 0.11, -2.95], ["Ga", 0.08, -2.94, -2.97]]}}}, "notes": {"on all the methods": ["Charges from +3 to −1 were calculated, in a supercell of 54 atoms whose images lie 12.0 Å apart. There, at one mean-value k-point, away from Γ, VASP relaxed 64 defect structures with PBEsol, and then, with r²SCAN, the best at each charge that the defect held. A relaxation stops, often at its first step in the second functional, once it is predicted to gain under 4 meV more in the first or 8 meV in the second (16 after its first step), and that gain is counted. One that runs out of steps may have up to 50 meV left. The size correction (after Kumagai and Oba) uses a static permittivity of 13.6. Of the structures in PBEsol, 40 began from random places, at charges of +3, +2, +1 and 0, and one of these came to no usable end. Where PBEsol left other forms near the best there, the lowest few were relaxed in r²SCAN too. Last, seven in PBEsol began from the best structure of a nearby charge. That stage, with its finds carried to nearby charges, lowered the first supercell's own state by 0.89 eV at +1 and 0.71 eV at 0.", "That near the valence-band top, and at so high a charge, (+3/+1) may not lie in the gap at all, given the error of the correction for the cell's size.", "Only its likeliest places and some random ones were calculated, so a lower one may have been missed.", "A guest that takes a host atom's site, and leaves that atom between the others, can count as this defect too, but the search often misses such forms. The values aren't compared with those of the two as separate defects, which may cost less.", "At a charge of +1 it has in effect taken one Ga's site in the first supercell, so the atom without a site is the host's.", "Only the nearest neighbours are listed, so longer bonds may be left out.", "Every value leaves out spin–orbit coupling, which in r²SCAN narrows the host's gap by 0.11 eV (11%).", "The host was relaxed with its symmetry kept. On a coarser k-mesh that both codes took, VASP's gap with the supercell's PAW files differs from our DFT code's in HSE06 by −0.016 eV (−1.2%), and in DD-RSH-CAM by −0.075 eV (−4.7%). The conduction-band bottom is set by our DFT code's gap, so depths below it from VASP's cells would change by as much against VASP's own.", "DD-RSH-CAM's share of exact exchange comes from the electronic permittivity in r²SCAN, and wasn't made self-consistent. Fitted to the screening in the random-phase approximation on r²SCAN's bands, its inverse range is 1.20 Å⁻¹.", "The search can still miss a lower structure. In 91 settled defects of a random sample, twelve further random starting structures at each charge that they held lowered the least energy at some Fermi level by over 0.1 eV in 11, in r²SCAN's first supercell. The median of those falls was 0.4 eV (17% of the gap), and the largest 1.9 eV. Counting unstable charges too, 27 of 424 states fell by over 0.1 eV. This record's values include no such further random structures.", "To scale any error here, 0.1 eV is 7.4% of this crystal's gap in HSE06. The tests and other runs of ours that the methods' notes cite mostly used earlier builds of the programs."], "on r²SCAN": ["Aligned by the mean electrostatic potential, HSE06's valence-band top lies 0.17 eV below r²SCAN's, and its conduction-band bottom 0.25 eV above r²SCAN's, whose gap is 0.93 eV with the supercell's settings. Unless it is said below, a deep level stays put while those edges move, so its depth changes by that edge's shift.", "With r²SCAN, VASP also relaxed the states that are stable or nearly so in a larger supercell, of 128 atoms whose images lie 16.0 Å apart, and corrected them likewise. That changed their energies by −0.09 eV at +3, +0.07 eV at +2 and +0.01 eV at +1. In that cell they and the perfect crystal were last relaxed with four k-points in place of one, which by itself changed their energies by up to 0.02 eV. The results include those changes, while the structures and the relaxation that follows a capture are the first cell's. Any other charge takes the change of the nearest one that was repeated. Counting from the valence-band top, the first cell alone gave (+3/+1) at 0.06 eV; (+1/0) shallow, under 0.01 eV from the conduction-band bottom by a hydrogen-like model.", "The level (+3/+1) takes more than one electron at once (negative U), and there the charge +2 lies 0.29 eV higher. The level (+1/0) is shallow: no deeper state of its electron was found by a search that began in PBEsol, and a hydrogen-like model with a calculated band mass of 0.072 free-electron masses binds it by under 0.01 eV.", "At a charge of +3, it has 4 As at 2.45 to 2.49 Å and 6 Ga at 2.95 to 2.99 Å. At a charge of +1, it has 4 As at 2.41 to 2.51 Å and 1 Ga at 2.58 Å, and one Ga atom has moved 2.5 Å away from it.", "From its element at 0 K, whatever else that would form, it costs 0.34 eV less.", "At a charge of +3 the defect can capture an electron from the conduction-band bottom, which frees 0.95 eV. The atoms then move, by 1.0 amu^½ Å in mass-weighted distance, and give 0.06 eV to phonons, so the emission peaks at 0.89 eV. They relax too little within the cell for the phonons' energy to be told from noise, but by a classical estimate the band is 0.13 eV wide at half its height at 300 K. As it came, that energy is 25 meV, for a Huang–Rhys factor of 2.5, which is only for information. The two states' parabolas cross 3.1 eV up, which is the classical barrier to capture without light. Any error in HSE06's gap passes into these energies. This capture is at the level (+3/+2), 0.40 eV above the valence-band top and 0.95 eV below the conduction-band bottom. That isn't among the levels above, since the state at a charge of +2 misses being stable by 0.29 eV where it comes nearest. In that state, with one unpaired electron and 52% of the atoms' spin on one Al and two Ga, it has 4 As at 2.49 to 2.52 Å and 6 Ga at 2.94 Å. With so little relaxation the barrier can't be told from noise either. In our tests of an earlier version of this method in GaN, emission peaks were 0.15 to 0.9 eV too low, or 4 to 26% of its gap.", "With the Fermi level at the valence-band top, the formation energy is 6.95 eV at a charge of −1. By these runs that charge is never stable, and in a larger cell the defect may not keep it.", "The size correction reaches 1.6 eV in the first supercell, so the energy at a charge of +3 is less sure. The level (+3/+1) lies inside r²SCAN's own valence band, and would leave the gap if it moved with that edge to HSE06's.", "The chemical potentials rest on energies at 0 K in r²SCAN, by our DFT code, of the elements, the host and any competing phases, each relaxed within its symmetry and searched for lower magnetic states in small cells. Those phases were picked from lists of known and predicted crystals by earlier calculations and learned potentials' estimates, so one may have been missed. Unmeasured cells that seem to be only the host with a little of the guest weren't counted."], "on HSE06": ["Our DFT code then relaxed the perfect cell and five of the defect's structures in HSE06, on the same lattice. The perfect cell's atoms hardly moved. The valence-band top is the perfect cell's highest level, moved by HSE06's step from its k-point to the true top, and the gap of 1.4 eV is HSE06's by our DFT code.", "At each structure's end our DFT code searched for a lower electronic state, with the net spin free. The atoms were held in that search, so it can miss a state that is lower only once they have moved. For the states that count it found none more than 0.03 eV lower.", "With r²SCAN, VASP also relaxed the states that are stable or nearly so in a larger supercell, of 128 atoms whose images lie 16.0 Å apart, and corrected them likewise. That changed their energies by −0.09 eV at +3, +0.07 eV at +2 and +0.01 eV at +1. In that cell they and the perfect crystal were last relaxed with four k-points in place of one, which by itself changed their energies by up to 0.02 eV. HSE06 wasn't run in that cell, and its energies at those charges are given the same changes. Any other charge takes the change of the nearest one that was repeated.", "As the Fermi level rises through the gap, the defect's charge goes from +3 to +1, then 0. (+3/+1) lies 0.21 eV above the valence-band top and 1.15 eV below the conduction-band bottom. It takes more than one electron at once (negative U), and there the charge +2 lies 0.29 eV higher. (+1/0) is shallow: no deeper state of its electron was found, and a hydrogen-like model with a calculated band mass of 0.072 free-electron masses binds it by under 0.01 eV. No negative state was found to be stable in the gap.", "Counting from the valence-band top, the study from r²SCAN's energies, in the same gap, has (+3/+1) at 0.12 eV; (+1/0) shallow, under 0.01 eV from the conduction-band bottom by a hydrogen-like model.", "At a charge of +3, it has 4 As at 2.46 to 2.50 Å and 6 Ga at 2.95 to 2.99 Å. At a charge of +1, it has 4 As at 2.41 to 2.51 Å and 1 Ga at 2.60 Å, and one Ga atom has moved 2.5 Å away from it.", "The defect's own relaxation in HSE06 gained 0.00 eV at +3, 0.00 eV at +2, 0.01 eV at +1, 0.01 eV at 0 and 0.02 eV at −1.", "The following capture's numbers are only for information, and aren't settled, since one of its two states isn't counted as stable. At a charge of +3 the defect can capture an electron from the conduction-band bottom, which frees 0.85 eV. The atoms then move, by 1.2 amu^½ Å in mass-weighted distance, and give 0.06 eV to phonons, so the emission peaks at 0.80 eV. By the forces that set off that motion, the phonons' mean energy is 25 meV, and so the Huang–Rhys factor is 2.3. That makes the band 0.09 eV wide at half its height in the cold, and 0.13 eV at 300 K. The two states' parabolas cross 2.8 eV up, which is the classical barrier to capture without light. Any error in HSE06's gap passes into these energies. This capture is at the level (+3/+2), 0.50 eV above the valence-band top and 0.85 eV below the conduction-band bottom. That isn't among the levels above, since the state at a charge of +2 misses being stable by 0.29 eV where it comes nearest. In that state, with one unpaired electron and 38% of the atoms' spin on one Al and two Ga, it has 4 As at 2.48 to 2.51 Å and 6 Ga at 2.95 Å.", "A shallow level's depth isn't the hybrid's own, since the model takes the mass and permittivity that the study in r²SCAN used."], "on DD-RSH-CAM": ["Our DFT code then relaxed the perfect cell and five of the defect's structures in DD-RSH-CAM, on the same lattice. The perfect cell's atoms hardly moved. The valence-band top is the perfect cell's highest level, moved by DD-RSH-CAM's step from its k-point to the true top, and the gap of 1.6 eV is DD-RSH-CAM's by our DFT code. DD-RSH-CAM's share of exact exchange falls from 100% at short range to 9% at long range, which is the inverse of the crystal's electronic permittivity, and is half way between at 0.4 Å.", "At each structure's end our DFT code searched for a lower electronic state, with the net spin free. The atoms were held in that search, so it can miss a state that is lower only once they have moved. For the states that count it found none more than 0.03 eV lower.", "With r²SCAN, VASP also relaxed the states that are stable or nearly so in a larger supercell, of 128 atoms whose images lie 16.0 Å apart, and corrected them likewise. That changed their energies by −0.09 eV at +3, +0.07 eV at +2 and +0.01 eV at +1. In that cell they and the perfect crystal were last relaxed with four k-points in place of one, which by itself changed their energies by up to 0.02 eV. DD-RSH-CAM wasn't run in that cell, and its energies at those charges are given the same changes. Any other charge takes the change of the nearest one that was repeated.", "As the Fermi level rises through the gap, the defect's charge goes from +3 to +1, then 0. (+3/+1) lies 0.25 eV above the valence-band top and 1.32 eV below the conduction-band bottom. It takes more than one electron at once (negative U), and there the charge +2 lies 0.25 eV higher. (+1/0) is shallow: no deeper state of its electron was found, and a hydrogen-like model with a calculated band mass of 0.072 free-electron masses binds it by under 0.01 eV. No negative state was found to be stable in the gap.", "Counting from the valence-band top, the study from r²SCAN's energies, in HSE06's gap of 1.4 eV, has (+3/+1) at 0.12 eV; (+1/0) shallow, under 0.01 eV from the conduction-band bottom by a hydrogen-like model. That puts (+3/+1) 1.24 eV below HSE06's conduction-band bottom.", "At a charge of +3, it has 4 As at 2.46 to 2.49 Å and 6 Ga at 2.96 to 2.99 Å. At a charge of +1, it has 4 As at 2.40 to 2.50 Å and 1 Ga at 2.60 Å, and one Ga atom has moved 2.5 Å away from it.", "The defect's own relaxation in DD-RSH-CAM gained 0.00 eV at +3, 0.00 eV at +2, 0.02 eV at +1, 0.02 eV at 0 and 0.02 eV at −1.", "The following capture's numbers are only for information, and aren't settled, since one of its two states isn't counted as stable. At a charge of +3 the defect can capture an electron from the conduction-band bottom, which frees 1.07 eV. The atoms then move, by 1.2 amu^½ Å in mass-weighted distance, and give 0.06 eV to phonons, so the emission peaks at 1.01 eV. They relax too little within the cell for the phonons' energy to be told from noise, but by a classical estimate the band is 0.13 eV wide at half its height at 300 K. As it came, that energy is 25 meV, for a Huang–Rhys factor of 2.4, which is only for information. The two states' parabolas cross 4.3 eV up, which is the classical barrier to capture without light. Any error in DD-RSH-CAM's gap passes into these energies. This capture is at the level (+3/+2), 0.50 eV above the valence-band top and 1.07 eV below the conduction-band bottom. That isn't among the levels above, since the state at a charge of +2 misses being stable by 0.25 eV where it comes nearest. In that state, with one unpaired electron and 37% of the atoms' spin on one Al and two Ga, it has 4 As at 2.48 to 2.51 Å and 6 Ga at 2.95 Å.", "A shallow level's depth isn't the hybrid's own, since the model takes the mass and permittivity that the study in r²SCAN used."]}, "run_times": ["HSE06 single point, with a search for lower states, in our DFT code (54 atoms): 153 s on 8 vCPUs (AMD EPYC).", "HSE06 relaxation, with a search for lower states, in our DFT code (54 atoms): 97 s on 8 vCPUs (AMD EPYC).", "HSE06 band edges of the host in our DFT code (2 atoms): 4 s on 16 vCPUs (AMD EPYC).", "HSE06 relaxation, with a search for lower states, in our DFT code, 5 runs (55 atoms): 12 to 23 s each on one H200.", "DD-RSH-CAM single point, with a search for lower states, in our DFT code (54 atoms): 197 s on 8 vCPUs (AMD EPYC).", "DD-RSH-CAM relaxation, with a search for lower states, in our DFT code (54 atoms): 93 s on 8 vCPUs (AMD EPYC).", "DD-RSH-CAM band edges of the host in our DFT code (2 atoms): 6 s on 16 vCPUs (AMD EPYC).", "DD-RSH-CAM relaxation, with a search for lower states, in our DFT code, 5 runs (55 atoms): 18 to 25 s each on one H200.", "HSE06 single point, with a search for lower states, in our DFT code (55 atoms): 12 s on one H200.", "DD-RSH-CAM single point, with a search for lower states, in our DFT code (55 atoms): 15 s on one H200.", "HSE06 single point of a reference in our DFT code (1 atoms): 11 s on 8 vCPUs (AMD EPYC).", "r²SCAN single point, with a search for lower states, in our DFT code, 3 runs (54 to 55 atoms): 31 to 111 s each on 8 vCPUs (AMD EPYC, Intel Xeon).", "r²SCAN single point of a reference in our DFT code (1 atoms): 2 s on 8 vCPUs (AMD EPYC)."]}